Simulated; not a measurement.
{"formula": "Ta2Be17", "space_group": "R-3m", "property": "electric field gradients and quadrupole couplings", "method": {"name": "r²SCAN", "program": "dft", "known_error": "In our tests on 74 crystals, 83 quadrupole couplings of various elements lay typically 10% from the measured ones, and within 25% four times in five, though small ones can be far off."}, "notes": ["The gradients are for atoms at rest. Vzz is the tensor's principal value of largest size. A coupling is the size of eQVzz/h, for the isotope's tabulated quadrupole moment Q (Stone, IAEA, INDC(NDS)-0833, 2021). A site's number counts its element's sites in the structure's order.", "Spin–orbit coupling is left out, which can move the gradients at and beside Ta. In our tests it moved some heavy elements' by next to nothing, and Bi's in Bi₂Se₃ by over half."], "caution": "Some of these results are doubtful; see the notes after them.", "structure": {"cell": {"a": 7.347, "c": 10.687}, "sites": [["Ta", "6c", 0, 0, 0.3408], ["Be", "6c", 0, 0, 0.0991], ["Be", "9d", 0.5, 0, 0.5], ["Be", "18f", 0.2952, 0, 0], ["Be", "18h", 0.1639, 0.8361, 0.489]], "relaxed_in": "r²SCAN", "starting_structure": "a calculated one from the Materials Project"}, "values": {"sites": {"Ta": {"Vzz_1e21_V_per_m2": 2.33, "asymmetry": 0.0, "isotope": "181Ta", "quadrupole_coupling_size_MHz": 178, "highest_NQR_line_MHz": 38.2}, "Be1": {"Vzz_1e21_V_per_m2": -0.2, "asymmetry": 0.0, "Vzz_axis": "along c (towards a neighbouring Be)", "isotope": "9Be", "quadrupole_coupling_size_MHz": 0.26, "highest_NQR_line_MHz": 0.13}, "Be2": {"Vzz_1e21_V_per_m2": 0.14, "asymmetry": 0.2, "Vzz_axis": "towards a neighbouring Be", "isotope": "9Be", "quadrupole_coupling_size_MHz": 0.177, "highest_NQR_line_MHz": 0.089}, "Be3": {"Vzz_1e21_V_per_m2": 0.25, "asymmetry": 0.93, "Vzz_axis": "at right angles to c", "isotope": "9Be", "quadrupole_coupling_size_MHz": 0.32, "highest_NQR_line_MHz": 0.182}, "Be4": {"Vzz_1e21_V_per_m2": 0.09, "asymmetry": 0.72, "Vzz_axis": "at 86° to its shortest bond (to Be)", "isotope": "9Be", "quadrupole_coupling_size_MHz": 0.118, "highest_NQR_line_MHz": 0.064}}}, "ground_state": {"method": "r²SCAN", "program": "dft", "energy_above_hull_meV_per_atom": 0, "magnetic_order": "none"}, "notes_on_the_results": {"notes": ["At Ta, a coarser mesh of k-points may change the gradient by up to a quarter, or by 0.04 × 10²¹ V/m² where it is small.", "Where the asymmetry is near 1, Vzz's sign and axis say little."]}, "run_times": {"this_property": ["r²SCAN single point with electric field gradients, 2 runs (19 atoms): 4 s (9×9×9 k-mesh) and 6 s (1,372 k-points) on 16 vCPUs (AMD EPYC)."]}}